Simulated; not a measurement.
{"formula": "In2ZrF11", "space_group": "Ibam", "property": "vacancy", "of": {"defect": "Zr vacancy", "charge": 0}, "method": {"name": "r²SCAN supercell, relaxed in a fixed cell", "program": "dft", "known_error": "In 25 pure metals the vacancy's energy was 0.3 eV from the measured one on average and up to 1.1 eV off, and five vacancies other than O's in compounds with a gap were 0.2 to 1.1 eV too low; no alloy or metallic compound was checked, and of magnetic compounds only two oxides, whose O vacancies were 0.3 and 0.9 eV too high."}, "notes": ["Only the neutral defect was calculated, though in a crystal with a gap a charged one may cost less.", "The remaining notes are on the crystal's structure and ground state.", "Where the moments lie on non-metals, the gap in r²SCAN can be far narrower than a hybrid functional's.", "r²SCAN can choose the wrong magnetic order, or give one to a crystal that really has none."], "caution": "The crystal's structure or ground state is in some doubt; see the notes after the results.", "values": {"formation_energy_with_its_atom_put_in_its_element_eV": null, "element_as": null, "change_of_net_moment_muB": null}, "structure": {"cell": {"a": 7.8, "b": 9.807, "c": 10.315}, "sites": [["In", "8j", 0.1659, 0.3049, 0], ["Zr", "4a", 0, 0, 0.25], ["F", "4d", 0.5, 0, 0], ["F", "8j", 0.1066, 0.6899, 0], ["F", "16k", 0.0978, 0.1665, 0.1453], ["F", "16k", 0.2089, 0.0734, 0.364]], "relaxed_in": "r²SCAN", "starting_structure": "a calculated one from the Alexandria database"}, "ground_state": {"method": "r²SCAN", "program": "dft", "energy_above_hull_meV_per_atom": 81, "magnetic_order": "ferromagnetic", "kind_of_order_is_decided_in_this_method": false}, "notes_on_the_results": {"notes": ["Its energy isn't settled. Of the 67 atoms over 5.2 Å away, it moves 18 by more than the 0.5 Å that is allowed. The largest such move is F's 1.33 Å, so the supercell may be too small for it, or the crystal unstable. The crystal itself has a lower form, into which the defect lets it relax. With the atom put back, the supercell of 112 atoms relaxes to 3 meV per atom under the crystal, or 0.35 eV in all. There F has moved furthest, by 2.81 Å, and to within 0.1 Å the space group is C2. In a supercell of 112 atoms that repeats every 12.5 Å, the calculation gave 22.52 eV for the vacancy, against ω-Zr (space group P6/mmm, lower in r²SCAN than its usual form). The vacancy is set against the supercell relaxed without it, which lies 0.35 eV under the undistorted crystal. A lone vacancy's energy in this crystal may be very different, so nothing here counts as a value. A learned potential (PET-OMat) finds the crystal itself ready to distort, as DFT does, so DFT started from the undistorted crystal. There was no general search for other minima, and one may be lower. Eight further starting structures for DFT had a new bond or two between the vacancy's anions, or one anion moved into the empty site. One of the first kind gave the lowest form, though those anions moved apart again. Its lead over the other forms may include the crystal's own gain.", "The remaining notes are on the crystal's structure and ground state.", "The magnetic order is undecided, since the lowest states are too close to rank with confidence."]}, "run_times": {"this_property": ["The learned potential PET-OMat, relaxations of a supercell with a vacancy (111 atoms, 1 defect position): 3.7 min on 16 vCPUs (AMD EPYC).", "r²SCAN relaxation in a fixed cell, 10 runs (4 k-points, spin-polarised): from 99 s (112 atoms, 14 steps) to 7.5 min (111 atoms, 22 steps) on 16 vCPUs, summing to 46 min.", "r²SCAN single point, 5 runs (spin-polarised): from 9 s (28 atoms, 4×4×4 k-mesh) to 4.8 min (111 atoms, 16 k-points) on 16 vCPUs, summing to 13 min.", "Together these used 17 vCPU-hours.", "Its runs, timed or not, include those on the perfect crystal, but not any shared ones behind its element's energy."]}}